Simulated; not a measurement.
{"series": "Guests on Y's site in YF3 (Pnma)", "what_changes": "the guest", "about": "These values are gathered from the members' own records, and the series may have further members that aren't given here. A pair of members is compared in the methods that have both. The methods disagree on it if two put it in opposite orders, each by more than any stated margin, and it's otherwise too close to tell if one is within that margin. Signs are counted likewise. A percentage is null where the mean size is within the margin. Agreement between methods doesn't show that they're right.", "quantities": [{"quantity": "the donor level, at which it stops being positive, in eV below the conduction-band bottom", "methods_and_checks": ["Each member is one guest atom in a supercell at one k-point, corrected for the cell's size, and usually by a larger cell in r²SCAN, which in narrow gaps has four. With VASP its structures were searched for in PBEsol and relaxed in r²SCAN, with rVV10 where that is named. The hybrids HSE06 and DD-RSH-CAM, in our DFT code, start mainly from those and from each other's, and r²SCAN's levels are set against HSE06's band edges, so the three aren't independent. Spin–orbit coupling is left out. Where an element has several sites, members may be on different ones. A value that isn't settled is left out, and the members' own records have further doubts. On 104 measured levels r²SCAN was 14% of the gap off on average, which passed our mark. It missed on 3d metals on a site and in Ge. On 105 measured levels HSE06 was 13% of the gap off on average, which passed our mark. It missed on 3d metals on a site, on interstitials and in Ge. On 98 measured levels DD-RSH-CAM was 16% of the gap off on average, which passed our mark. It missed on 3d metals on a site, on interstitials, in Ge, on single acceptors, on interstitial hydrogen and on 3d metals. The tests of the method as it's run here weren't blind: the calculation, and our rules for which values count, were refined after results on those cases had been seen, though nothing was fitted to them. In earlier blind tests against measurement, all three passed our mark on hydrogen and missed it on single donors, and r²SCAN passed it on 3d metals and missed it on single acceptors. A level in the gap is never negative, so the tally of signs says nothing here."], "members": [{"member": "C", "note": "It is (+1/−1) in each method.", "r²SCAN": 5.4, "HSE06": 5.01, "DD-RSH-CAM": 5.71}, {"member": "Ca", "note": "None is counted, though there may be one, in r²SCAN.", "HSE06": 9.87, "DD-RSH-CAM": 10.36}, {"member": "Ge", "note": "It is (+1/−1) in each method.", "r²SCAN": 5.89, "HSE06": 5.71, "DD-RSH-CAM": 6.28}, {"member": "Sn", "note": "It is (+1/−1) in each method.", "r²SCAN": 5.29, "HSE06": 5.3, "DD-RSH-CAM": 6.13}], "agreement": {"margin": 0.05, "all methods": {"on_each_member's_sign": {"agree": 4, "disagree": 0}, "on_each_pair's_order": {"agree": 5, "disagree": 1}}, "DD-RSH-CAM against HSE06": {"on_each_member's_sign": {"agree": 4, "disagree": 0}, "on_each_pair's_order": {"agree": 6, "disagree": 0}, "mean_difference": 0.648, "mean_absolute_difference_as_percent_of_the_mean_size": 10.0, "mean_absolute_difference_in_changes_between_members_as_percent_of_their_mean_size": 7.7}, "r²SCAN against HSE06": {"on_each_member's_sign": {"agree": 3, "disagree": 0}, "on_each_pair's_order": {"agree": 2, "disagree": 1}, "mean_difference": 0.187, "mean_absolute_difference_as_percent_of_the_mean_size": 3.6, "mean_absolute_difference_in_changes_between_members_as_percent_of_their_mean_size": 57.1}}}, {"quantity": "the acceptor level, at which it turns negative, in eV above the valence-band top", "methods_and_checks": ["Each member is one guest atom in a supercell at one k-point, corrected for the cell's size, and usually by a larger cell in r²SCAN, which in narrow gaps has four. With VASP its structures were searched for in PBEsol and relaxed in r²SCAN, with rVV10 where that is named. The hybrids HSE06 and DD-RSH-CAM, in our DFT code, start mainly from those and from each other's, and r²SCAN's levels are set against HSE06's band edges, so the three aren't independent. Spin–orbit coupling is left out. Where an element has several sites, members may be on different ones. A value that isn't settled is left out, and the members' own records have further doubts. On 104 measured levels r²SCAN was 14% of the gap off on average, which passed our mark. It missed on 3d metals on a site and in Ge. On 105 measured levels HSE06 was 13% of the gap off on average, which passed our mark. It missed on 3d metals on a site, on interstitials and in Ge. On 98 measured levels DD-RSH-CAM was 16% of the gap off on average, which passed our mark. It missed on 3d metals on a site, on interstitials, in Ge, on single acceptors, on interstitial hydrogen and on 3d metals. The tests of the method as it's run here weren't blind: the calculation, and our rules for which values count, were refined after results on those cases had been seen, though nothing was fitted to them. In earlier blind tests against measurement, all three passed our mark on hydrogen and missed it on single donors, and r²SCAN passed it on 3d metals and missed it on single acceptors. A level in the gap is never negative, so the tally of signs says nothing here."], "members": [{"member": "C", "note": "It is (+1/−1) in each method.", "r²SCAN": 4.85, "HSE06": 5.22, "DD-RSH-CAM": 7.81}, {"member": "Ca", "note": "It rests on a trapped carrier's orbital in r²SCAN.", "r²SCAN": 2.19, "HSE06": 1.04, "DD-RSH-CAM": 3.23}, {"member": "Ge", "note": "It is (+1/−1) in each method.", "r²SCAN": 4.36, "HSE06": 4.52, "DD-RSH-CAM": 7.24}, {"member": "Sn", "note": "It is (+1/−1) in each method.", "r²SCAN": 4.97, "HSE06": 4.92, "DD-RSH-CAM": 7.39}], "agreement": {"margin": 0.05, "all methods": {"on_each_member's_sign": {"agree": 4, "disagree": 0}, "on_each_pair's_order": {"agree": 5, "disagree": 1}}, "HSE06 against r²SCAN": {"on_each_member's_sign": {"agree": 4, "disagree": 0}, "on_each_pair's_order": {"agree": 5, "disagree": 1}, "mean_difference": -0.168, "mean_absolute_difference_as_percent_of_the_mean_size": 10.6, "mean_absolute_difference_in_changes_between_members_as_percent_of_their_mean_size": 54.0}, "DD-RSH-CAM against r²SCAN": {"on_each_member's_sign": {"agree": 4, "disagree": 0}, "on_each_pair's_order": {"agree": 5, "disagree": 1}, "mean_difference": 2.33, "mean_absolute_difference_as_percent_of_the_mean_size": 56.8, "mean_absolute_difference_in_changes_between_members_as_percent_of_their_mean_size": 70.4}}}, {"quantity": "formation energy from the elements at 0 K, with the Fermi level in mid-gap, in eV", "methods_and_checks": ["The guest comes from its element at 0 K, and any atom that it replaces returns to its own, so no compound limits their chemical potentials. The Fermi level is in the middle of HSE06's gap, and each method has its own lowest charge there. The elements have r²SCAN's structures and magnetic orders in each method, but for weak moments and moves worth under 0.05 eV, and any change that r²SCAN found in a larger supercell is added in each. Unless it's noted otherwise, the r²SCAN and rev-vdW-DF2 values are VASP's, shifted by our DFT code's difference from it on single points in r²SCAN. The HSE06 value comes from the same code and supercells as its levels, with no dispersion forces. The rev-vdW-DF2 value comes from single points in VASP on r²SCAN's structures and spins, at each charge within 0.5 eV of the lowest in r²SCAN. HSE06's and rev-vdW-DF2's formation energies haven't been checked against measurements."], "members": [{"member": "C", "note": "The charge in mid-gap is −1 in r²SCAN, +1 in HSE06, −1 in rev-vdW-DF2. HSE06's value rests on elemental Y, and a hybrid is poorly suited to a metal with partly filled d bands. The shift of VASP's values is 0.23 eV downwards.", "r²SCAN": 15.77, "HSE06": 15.18, "rev-vdW-DF2": 15.06}, {"member": "Ca", "note": "HSE06's value rests on elemental Y, and a hybrid is poorly suited to a metal with partly filled d bands.", "r²SCAN": 2.29, "HSE06": 2.37, "rev-vdW-DF2": 2.04}, {"member": "Ge", "note": "HSE06's value rests on elemental Y, and a hybrid is poorly suited to a metal with partly filled d bands.", "r²SCAN": 9.38, "HSE06": 9.17, "rev-vdW-DF2": 8.34}, {"member": "Sn", "note": "HSE06's value rests on elemental Y, and a hybrid is poorly suited to a metal with partly filled d bands.", "r²SCAN": 8.51, "HSE06": 8.49, "rev-vdW-DF2": 7.74}], "agreement": {"margin": 0.1, "all methods": {"on_each_member's_sign": {"agree": 4, "disagree": 0}, "on_each_pair's_order": {"agree": 6, "disagree": 0}}, "HSE06 against r²SCAN": {"on_each_member's_sign": {"agree": 4, "disagree": 0}, "on_each_pair's_order": {"agree": 6, "disagree": 0}, "mean_difference": -0.185, "mean_absolute_difference_as_percent_of_the_mean_size": 2.5, "mean_absolute_difference_in_changes_between_members_as_percent_of_their_mean_size": 5.3}, "rev-vdW-DF2 against r²SCAN": {"on_each_member's_sign": {"agree": 4, "disagree": 0}, "on_each_pair's_order": {"agree": 6, "disagree": 0}, "mean_difference": -0.692, "mean_absolute_difference_as_percent_of_the_mean_size": 7.7, "mean_absolute_difference_in_changes_between_members_as_percent_of_their_mean_size": 5.9}}}, {"quantity": "its charge with the Fermi level in mid-gap", "methods_and_checks": ["Each member is one guest atom in a supercell at one k-point, corrected for the cell's size, and usually by a larger cell in r²SCAN, which in narrow gaps has four. With VASP its structures were searched for in PBEsol and relaxed in r²SCAN, with rVV10 where that is named. The hybrids HSE06 and DD-RSH-CAM, in our DFT code, start mainly from those and from each other's, and r²SCAN's levels are set against HSE06's band edges, so the three aren't independent. Spin–orbit coupling is left out. Where an element has several sites, members may be on different ones. A value that isn't settled is left out, and the members' own records have further doubts. On 104 measured levels r²SCAN was 14% of the gap off on average, which passed our mark. It missed on 3d metals on a site and in Ge. On 105 measured levels HSE06 was 13% of the gap off on average, which passed our mark. It missed on 3d metals on a site, on interstitials and in Ge. On 98 measured levels DD-RSH-CAM was 16% of the gap off on average, which passed our mark. It missed on 3d metals on a site, on interstitials, in Ge, on single acceptors, on interstitial hydrogen and on 3d metals. The tests of the method as it's run here weren't blind: the calculation, and our rules for which values count, were refined after results on those cases had been seen, though nothing was fitted to them. In earlier blind tests against measurement, all three passed our mark on hydrogen and missed it on single donors, and r²SCAN passed it on 3d metals and missed it on single acceptors. In the tallies, a charge of 0 or two equal charges count as too close to tell."], "members": [{"member": "C", "r²SCAN": -1.0, "HSE06": 1.0, "DD-RSH-CAM": 1.0}, {"member": "Ca", "r²SCAN": -1.0, "HSE06": -1.0, "DD-RSH-CAM": -1.0}, {"member": "Ge", "r²SCAN": -1.0, "HSE06": -1.0}, {"member": "Sn", "r²SCAN": -1.0, "HSE06": -1.0, "DD-RSH-CAM": 1.0}], "agreement": {"all methods": {"on_each_member's_sign": {"agree": 2, "disagree": 2}, "on_each_pair's_order": {"agree": 0, "disagree": 0, "too_close_to_tell": 6}}, "HSE06 against r²SCAN": {"on_each_member's_sign": {"agree": 3, "disagree": 1}, "on_each_pair's_order": {"agree": 0, "disagree": 0, "too_close_to_tell": 6}, "mean_difference": 0.5, "mean_absolute_difference_as_percent_of_the_mean_size": 50.0, "mean_absolute_difference_in_changes_between_members_as_percent_of_their_mean_size": null}, "DD-RSH-CAM against r²SCAN": {"on_each_member's_sign": {"agree": 1, "disagree": 2}, "on_each_pair's_order": {"agree": 0, "disagree": 0, "too_close_to_tell": 3}, "mean_difference": 1.33, "mean_absolute_difference_as_percent_of_the_mean_size": 133.3, "mean_absolute_difference_in_changes_between_members_as_percent_of_their_mean_size": null}}}, {"quantity": "the distance from the guest to its nearest atom at that charge, in Å", "methods_and_checks": ["It is VASP's, in the first supercell, after a search in PBEsol, and wasn't checked against measurement. Each functional relaxes from the last one's structure, and stops once it's predicted to gain under 8 meV more (16 in r²SCAN, after its first step), so distances may be a few hundredths of an Å off its own minimum, or still the last one's."], "members": [{"member": "C", "r²SCAN": 1.26}, {"member": "Ca", "r²SCAN": 2.35}, {"member": "Ge", "r²SCAN": 2.21}, {"member": "Sn", "r²SCAN": 2.4}]}]}